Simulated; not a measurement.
{"material": "amorphous SiO₂/largely crystalline HfO₂ with an oxide layer of Sm, at 3.6×10¹⁴ cations/cm²", "family": "thinner and thicker dipole layers between amorphous silica and largely crystalline hafnia", "design": {"dopant": "Sm", "codopant": null, "share": 50, "cations": 4}, "added_cations_1e14_per_cm2": {"Sm": 3.63}, "method": "Learned potentials made this structure. NEP89 quenched the two films, and PET-MAD relaxed them, and then, with every mass set to 25 u, melted the middle of the stack at 5000 K, held it at 3200 K for 4.5 ps, cooled it to 1400 K in 9 ps and then to 100 K, and relaxed it. r²SCAN in our DFT code at 500 eV (PAW, Γ point, dipole correction) then relaxed it for up to 12 steps, towards 0.12 eV/Å. Atoms tagged 0 stayed where the potentials put them, and those tagged 2 moved as one body. The undoped stacks' and crystalline oxides' values were calculated beforehand in our DFT code, with the same PAW files. A threshold shift is the vacuum step of a blank, which is the same stack with a layer of HfO₂, less this stack's. The learned potential is poor for open 4f shells, so it melted Y in place of Sm, and only the DFT relaxation tells the two apart. There Sm is trivalent, with its 4f electrons held in the core, so their levels are left out of the gap. The blank's layer has as many cations as this one. What HSE06 adds to the blank is taken from a blank with eight. No cell was tested for whether bonds still join the silica to the hafnia.", "check_against_measurements": "At this dose the method failed its check. With La, Al and Y, mean shifts from the blank were 0.165 V off, where predicting no shift gives 0.166, though the three came out in the measured order. From the stack with no layer, which wasn't the check's zero, they were 0.05 V off. The measured values were interpolated or scaled from other doses, and the other elements and quantities are unchecked at this one. No measured shift was compared for Sm.", "limits": "There is no silicon channel, gate metal or fixed charge, and the layer was put at the interface by hand. The potentials have no explicit long-range electrostatics. PET-MAD's energies favour large dipoles more than r²SCAN's do, so it probably exaggerates differences between layers. The slab's free faces can set its gap. The melt's height is fixed by an assumed volume for each oxide, which the added thickness mostly repeats.", "note": "This is one small glass. Its step scatters from glass to glass by 0.6 to 1.2 V, depending on the layer, so only the mean of many is a prediction. A state's shares are as our DFT code divides it among the atoms, and another division would give other shares.", "caution": "Some of these results are doubtful; see the notes after them.", "zero_of_the_shifts": "The blank only adds HfO₂ to HfO₂, which should shift nothing, yet its vacuum step lies 0.21 ± 0.05 V from that of the stack with no layer, for an unknown cause. So the zero of these shifts is unsure by about that much, and those from the blank were mostly more negative than the measured ones.", "threshold_shift_of_all_cells_V": {"mean": -0.344, "standard_error": 0.074, "cells": 128, "mean_from_the_stack_with_no_layer": -0.13}, "r2SCAN": {"vacuum_step_hafnia_less_silica_eV": -1.395, "slab_gap_eV": 4.341, "highest_filled_state_shares": {"O": 0.94, "Si": 0.0, "Hf": 0.01, "Sm": 0.05}, "lowest_empty_state_shares": {"O": 0.4, "Si": 0.0, "Hf": 0.6, "Sm": 0.0}, "threshold_shift_V": -0.175, "largest_force_left_eV_per_angstrom": 0.101, "dopants": {"Sm": {"effective_coordination_number": 4.29, "oxygen_bond_angstrom": 2.26, "share_of_its_oxygens_on_Si": 0.33, "share_of_its_oxygens_on_Hf": 0.72}}, "Si_O_Si_bridges": 44, "oxygens_on_one_Si": 8, "O_O_bonds": 0}, "structure_from_the_learned_potentials": {"cell_angstrom": [10.5, 10.5, 28.0], "elements": "O O O O O Si Si O O O O O O O Si O O Si O O O Si Si Si Si O O Si O O O Si O Si O O O O O O O Si O O O Si O Si O O Si Si O O Si O Si O O Si Si O O O Si O Si O O Si O Si Hf Hf Hf Hf Hf O O O O Hf O O Hf O Hf Hf Hf O O O O Hf O Hf O O O O O O O O O O O O O O O Hf Hf O Hf O Hf O O O Hf O Hf O O O O Hf O Hf O Hf Hf Hf O O O O O O O O O Hf O O Sm O O O Sm Sm Sm O", "tags": "1110111100111110000111101000101100000110110110000100000100101100011000012121212121222121221112221112222122112112122122121111221111112122122122111111111111", "positions_angstrom": [[2.152, 5.886, 12.522], [2.46, 7.513, 10.441], [2.235, 4.838, 10.066], [6.349, 4.383, 5.774], [6.8, 9.01, 9.236], [2.798, 6.023, 11.071], [8.59, 2.994, 13.804], [4.437, 5.85, 11.106], [3.03, 7.819, 6.127], [0.044, 4.913, 8.505], [10.067, 0.291, 10.047], [9.973, 7.033, 14.432], [7.731, 9.986, 11.439], [7.04, 5.14, 11.227], [9.931, 0.242, 13.906], [4.617, 9.996, 6.295], [5.6, 1.878, 5.781], [1.66, 4.864, 8.561], [2.139, 3.711, 7.529], [7.509, 3.374, 14.992], [6.213, 7.755, 11.488], [9.248, 8.055, 15.363], [2.479, 8.807, 9.468], [7.954, 4.515, 6.039], [5.967, 6.274, 10.798], [3.749, 8.804, 8.476], [10.024, 2.492, 7.46], [2.183, 3.877, 5.908], [5.168, 10.159, 11.08], [4.959, 3.397, 7.854], [9.444, 9.666, 15.081], [7.587, 3.639, 10.86], [3.728, 3.622, 5.478], [8.817, 10.15, 6.175], [9.662, 0.844, 5.443], [1.021, 2.878, 5.313], [1.15, 9.013, 8.473], [3.469, 1.067, 12.498], [6.277, 6.447, 9.219], [2.187, 6.271, 7.966], [6.405, 2.869, 10.056], [3.815, 0.572, 10.996], [5.723, 0.973, 8.253], [9.548, 8.504, 10.105], [2.625, 10.123, 10.417], [6.803, 7.678, 8.326], [1.872, 5.429, 5.499], [10.202, 9.527, 8.957], [5.679, 7.827, 7.157], [8.795, 1.357, 13.957], [5.149, 3.364, 6.226], [10.038, 2.383, 5.832], [9.385, 9.998, 7.676], [8.171, 4.303, 7.654], [5.798, 0.552, 6.671], [4.038, 1.847, 10.001], [9.48, 3.697, 8.402], [8.848, 3.365, 5.292], [10.023, 9.839, 12.562], [4.233, 8.568, 6.961], [6.448, 9.23, 10.804], [8.929, 3.45, 9.925], [7.244, 10.468, 6.291], [8.555, 5.945, 5.522], [9.135, 7.288, 6.241], [9.948, 3.835, 13.887], [5.275, 2.316, 9.048], [8.223, 7.359, 7.6], [0.26, 7.228, 6.419], [1.817, 6.752, 6.454], [8.934, 8.699, 5.44], [9.31, 9.8, 11.128], [1.012, 1.349, 22.271], [5.306, 4.834, 18.614], [3.607, 3.099, 21.186], [0.234, 8.403, 18.642], [8.855, 6.599, 21.163], [6.454, 6.728, 18.634], [2.49, 4.847, 20.891], [4.328, 8.027, 16.848], [7.735, 4.85, 20.879], [2.624, 6.516, 17.286], [4.978, 3.103, 22.66], [7.42, 10.093, 22.696], [6.272, 1.347, 22.283], [6.73, 1.464, 16.935], [3.608, 6.6, 21.184], [7.924, 3.108, 17.212], [8.853, 10.098, 21.162], [2.164, 3.096, 22.708], [9.319, 1.57, 16.972], [3.888, 6.556, 19.039], [2.488, 6.638, 15.276], [6.272, 4.848, 22.28], [10.222, 3.098, 22.638], [1.016, 4.846, 22.273], [3.903, 3.203, 19.027], [6.396, 9.888, 18.403], [1.574, 1.36, 16.882], [5.017, 1.355, 20.701], [5.017, 8.349, 20.7], [7.421, 6.599, 22.694], [2.163, 6.599, 22.7], [3.277, 2.998, 15.119], [7.736, 8.348, 20.876], [10.264, 1.352, 20.682], [3.902, 10.013, 18.999], [6.464, 3.122, 18.765], [10.265, 8.353, 20.683], [9.113, 6.571, 19.047], [1.773, 8.402, 17.24], [6.274, 8.346, 22.278], [7.986, 6.453, 17.357], [7.42, 3.1, 22.696], [1.016, 8.35, 22.271], [4.061, 4.809, 17.008], [3.605, 10.102, 21.183], [4.976, 10.102, 22.655], [0.86, 0.891, 14.139], [2.162, 10.099, 22.704], [2.715, 10.209, 17.298], [9.142, 3.131, 19.003], [5.446, 1.306, 18.55], [1.452, 4.781, 16.893], [10.223, 6.6, 22.638], [4.976, 6.6, 22.66], [1.16, 6.531, 18.781], [5.18, 8.312, 18.625], [1.221, 10.218, 18.802], [2.72, 3.093, 17.284], [1.215, 3.09, 18.758], [0.065, 4.805, 18.552], [8.853, 3.1, 21.163], [0.074, 1.4, 18.531], [2.489, 1.351, 20.888], [10.264, 4.847, 20.685], [5.277, 6.147, 14.324], [2.491, 8.352, 20.89], [5.015, 4.853, 20.7], [9.205, 10.062, 18.902], [10.22, 10.104, 22.637], [7.736, 1.348, 20.885], [3.277, 10.064, 15.229], [2.746, 1.229, 14.324], [7.862, 3.039, 12.326], [7.651, 7.857, 15.779], [8.063, 10.267, 17.003], [6.658, 4.872, 16.952], [4.044, 1.397, 17.2], [9.655, 7.959, 16.975], [5.351, 4.319, 15.13], [0.904, 5.426, 14.247], [4.095, 7.797, 14.647], [9.207, 4.866, 17.025]]}, "structure_after_r2SCAN": {"cell_angstrom": [10.5, 10.5, 28.0], "elements": "O O O O O Si Si O O O O O O O Si O O Si O O O Si Si Si Si O O Si O O O Si O Si O O O O O O O Si O O O Si O Si O O Si Si O O Si O Si O O Si Si O O O Si O Si O O Si O Si Hf Hf Hf Hf Hf O O O O Hf O O Hf O Hf Hf Hf O O O O Hf O Hf O O O O O O O O O O O O O O O Hf Hf O Hf O Hf O O O Hf O Hf O O O O Hf O Hf O Hf Hf Hf O O O O O O O O O Hf O O Sm O O O Sm Sm Sm O", "tags": "1110111100111110000111101000101100000110110110000100000100101100011000012121212121222121221112221112222122112112122122121111221111112122122122111111111111", "positions_angstrom": [[2.432, 5.851, 12.506], [2.51, 7.473, 10.403], [2.238, 4.804, 10.056], [6.349, 4.383, 5.774], [6.791, 8.992, 9.253], [2.893, 5.982, 10.998], [8.89, 2.651, 13.61], [4.512, 5.742, 10.935], [3.03, 7.819, 6.127], [0.044, 4.913, 8.505], [10.021, 0.22, 10.094], [10.36, 6.661, 14.291], [7.756, 9.82, 11.509], [7.113, 5.067, 11.235], [10.183, -0.096, 13.704], [4.617, 9.996, 6.295], [5.6, 1.878, 5.781], [1.66, 4.864, 8.561], [2.139, 3.711, 7.529], [7.963, 3.037, 14.898], [6.17, 7.683, 11.498], [9.646, 7.715, 15.182], [2.482, 8.795, 9.465], [7.954, 4.515, 6.039], [6.044, 6.191, 10.773], [3.749, 8.804, 8.476], [10.024, 2.492, 7.46], [2.183, 3.877, 5.908], [5.186, 10.114, 11.064], [4.959, 3.397, 7.854], [9.815, 9.323, 14.892], [7.631, 3.559, 10.849], [3.728, 3.622, 5.478], [8.817, 10.15, 6.175], [9.662, 0.844, 5.443], [1.021, 2.878, 5.313], [1.15, 9.013, 8.473], [3.58, 1.047, 12.484], [6.38, 6.413, 9.213], [2.187, 6.271, 7.966], [6.413, 2.84, 10.054], [3.84, 0.546, 10.982], [5.723, 0.973, 8.253], [9.517, 8.412, 9.984], [2.636, 10.092, 10.438], [6.803, 7.678, 8.326], [1.872, 5.429, 5.499], [10.202, 9.527, 8.957], [5.679, 7.827, 7.157], [9.015, 0.998, 13.677], [5.149, 3.364, 6.226], [10.038, 2.383, 5.832], [9.385, 9.998, 7.676], [8.171, 4.303, 7.654], [5.798, 0.552, 6.671], [4.037, 1.82, 9.98], [9.48, 3.697, 8.402], [8.848, 3.365, 5.292], [10.174, 9.43, 12.417], [4.233, 8.568, 6.961], [6.445, 9.162, 10.823], [8.959, 3.392, 9.911], [7.244, 10.468, 6.291], [8.555, 5.945, 5.522], [9.135, 7.288, 6.241], [10.295, 3.395, 13.599], [5.274, 2.312, 9.044], [8.223, 7.359, 7.6], [0.26, 7.228, 6.419], [1.817, 6.752, 6.454], [8.934, 8.699, 5.44], [9.306, 9.615, 11.093], [1.543, 1.021, 22.075], [5.81, 4.535, 18.421], [4.138, 2.771, 20.99], [0.715, 8.088, 18.436], [9.386, 6.271, 20.967], [6.939, 6.445, 18.419], [3.021, 4.519, 20.694], [4.742, 7.849, 16.656], [8.266, 4.522, 20.682], [3.114, 6.222, 17.123], [5.508, 2.775, 22.463], [7.95, 9.765, 22.5], [6.802, 1.019, 22.086], [7.161, 1.183, 16.762], [4.138, 6.272, 20.987], [8.392, 2.791, 17.035], [9.384, 9.77, 20.966], [2.695, 2.768, 22.511], [9.792, 1.261, 16.764], [4.4, 6.253, 18.843], [2.971, 6.276, 15.144], [6.803, 4.52, 22.083], [10.753, 2.77, 22.442], [1.547, 4.518, 22.077], [4.428, 2.852, 18.829], [6.848, 9.619, 18.304], [2.058, 1.034, 16.563], [5.548, 1.027, 20.505], [5.548, 8.021, 20.503], [7.952, 6.271, 22.498], [2.693, 6.271, 22.504], [3.534, 2.814, 14.97], [8.267, 8.02, 20.679], [10.795, 1.024, 20.485], [4.367, 9.696, 18.814], [6.97, 2.831, 18.604], [10.796, 8.025, 20.487], [9.613, 6.216, 18.844], [2.203, 8.074, 17.021], [6.804, 8.018, 22.082], [8.464, 6.119, 17.163], [7.951, 2.772, 22.5], [1.547, 8.022, 22.074], [4.532, 4.497, 16.846], [4.136, 9.774, 20.986], [5.507, 9.774, 22.458], [1.09, 0.573, 13.9], [2.692, 9.771, 22.507], [3.22, 9.846, 17.083], [9.653, 2.808, 18.809], [5.893, 1.042, 18.362], [1.916, 4.482, 16.741], [10.754, 6.272, 22.441], [5.507, 6.272, 22.463], [1.653, 6.224, 18.608], [5.659, 8.024, 18.428], [1.72, 9.917, 18.552], [3.195, 2.786, 17.103], [1.71, 2.742, 18.547], [0.545, 4.491, 18.361], [9.384, 2.772, 20.967], [0.554, 1.075, 18.314], [3.02, 1.023, 20.692], [10.795, 4.519, 20.489], [5.724, 5.875, 14.053], [3.022, 8.024, 20.694], [5.546, 4.525, 20.504], [9.718, 9.745, 18.73], [10.751, 9.776, 22.44], [8.266, 1.02, 20.688], [3.618, 9.782, 15.006], [2.914, 0.993, 14.339], [7.93, 2.884, 12.284], [8.061, 7.494, 15.608], [8.485, 9.916, 16.819], [7.132, 4.564, 16.775], [4.504, 1.083, 16.974], [10.084, 7.66, 16.792], [5.768, 3.997, 14.872], [1.292, 4.973, 14.219], [4.427, 7.543, 14.274], [9.702, 4.539, 16.811]]}, "notes_on_the_results": {"known_limit": "Where our DFT code holds a lanthanide's 4f shell in the core, it uses pslibrary's PAW files with an added f projector. That projector was set by agreement with VASP, so a repeat in VASP isn't wholly independent. "}, "run_times": ["melt and quench of 2 cells with the learned potential PET-MAD, 64 runs (154 atoms): 2,962 to 6,970 s each on 4 vCPUs (AMD EPYC).", "r²SCAN relaxation in our DFT code, 128 runs (154 atoms): 125 to 928 s each on 16 vCPUs (AMD EPYC, Intel Xeon).", "HSE06 single point in our DFT code, 4 runs (154 atoms): 391 to 704 s each on 16 vCPUs (AMD EPYC, Intel Xeon)."]}